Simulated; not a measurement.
{"formula": "Sc3AuC2", "space_group": "P6_3/mmc", "property": "spin–orbit splittings at the band edges", "method": {"name": "r²SCAN with spin–orbit coupling", "program": "dft", "known_error": "In our tests on 11 semiconductors with no atom heavier than tellurium, r²SCAN's split-off energies were typically 5% under the measured ones (in Carrier and Wei, arXiv:cond-mat/0403409), while its gaps are usually too narrow, and its spin splittings have had only one test against measurement (Sakano et al., arXiv:1205.3005)."}, "notes": ["The bands, and so the gap, were made self-consistent with spin–orbit coupling, with no atom moved.", "The remaining notes are on the crystal's structure and ground state.", "In an intermetallic compound, boride, carbide or silicide of a transition metal, the gap in r²SCAN can be too wide as well as too narrow."], "values": {"r²SCAN_gap_without_the_coupling_eV": 0.09, "r²SCAN_gap_with_the_coupling_eV": 0.0}, "structure": {"cell": {"a": 3.382, "c": 18.927}, "sites": [["Sc", "2a", 0, 0, 0], ["Sc", "4f", "1/3", "2/3", 0.1312], ["Au", "2b", 0, 0, 0.25], ["C", "4f", "1/3", "2/3", 0.5762]], "relaxed_in": "r²SCAN", "starting_structure": "a calculated one from the Open Quantum Materials Database"}, "ground_state": {"method": "r²SCAN", "program": "dft", "energy_above_hull_meV_per_atom": 8, "magnetic_order": "none"}, "notes_on_the_results": {"notes": ["With the coupling any gap is under 0.05 eV in this functional, so there are no band edges to tell of.", "HSE06 with the coupling keeps a gap, of 0.13 eV.", "The remaining notes are on the crystal's structure and ground state.", "Spin–orbit coupling takes the ground state's density of states at the Fermi level from 0.00 to 0.12 per eV per atom."]}, "run_times": {"this_property": ["r²SCAN+SOC single point with band energies (12 atoms, 128 k-points, with a search for the band edges over many further k-points): 12 s on 16 vCPUs (AMD EPYC)."]}}